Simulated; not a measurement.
{"formula": "Na3Tl3IrO8", "space_group": "R-3m", "property": "electric field gradients and quadrupole couplings", "method": {"name": "r²SCAN", "program": "dft", "known_error": "These runs use the DFT code's usual PAW data, as the ground state did."}, "notes": ["The gradients are for atoms at rest. Vzz is the tensor's principal value of largest size. A coupling is the size of eQVzz/h, for the isotope's tabulated quadrupole moment Q (Stone, IAEA, INDC(NDS)-0833, 2021). A site's number counts its element's sites in the structure's order.", "Spin–orbit coupling is left out, which can move the gradients at and beside Tl and Ir. In our tests it moved some heavy elements' by next to nothing, and Bi's in Bi₂Se₃ by over half.", "We haven't compared a gradient at Tl with measurement, so the known error doesn't cover it.", "The gradients are those of the magnetic state, whose order, uneven filling of the orbitals or slight distortion can give a site a gradient or an asymmetry that the structure's symmetry forbids. Where it makes a site's atoms differ, the largest is given. An NQR line leaves out the hyperfine field of that order, which would split it.", "The gradient at Ir depends on how its open d shell is filled, which spin–orbit coupling, left out here, can change. In our tests on four salts of Fe with nearly degenerate d orbitals, the splittings were mostly 1.6 to 3 times too large.", "The remaining notes are on the crystal's structure and ground state.", "Without a U, r²SCAN can turn an insulating oxide or halide with moments into a metal.", "The magnetic orders were compared without spin–orbit coupling, which is strong on Ir, and can change which is lowest.", "r²SCAN can give a metal moments that are too large, or that the real one lacks, and can choose the wrong order."], "caution": "Some of these results are doubtful; see the notes after them.", "structure": {"cell": {"a": 6.705, "c": 16.248}, "sites": [["Na", "9d", 0.5, 0, 0.5], ["Tl", "9e", 0.5, 0, 0], ["Ir", "3a", 0, 0, 0], ["O", "6c", 0, 0, 0.2565], ["O", "18h", 0.1434, 0.8566, 0.0667]], "relaxed_in": "r²SCAN", "starting_structure": "a calculated one from the Alexandria database"}, "values": {"sites": {"Na": {"Vzz_1e21_V_per_m2": 0.63, "asymmetry": 0.49, "isotope": "23Na", "quadrupole_coupling_size_MHz": 1.59, "highest_NQR_line_MHz": 0.827}, "Tl": {"Vzz_1e21_V_per_m2": 24.8, "asymmetry": 0.1}, "Ir": {"Vzz_1e21_V_per_m2": 17.8, "asymmetry": 0.0, "Vzz_axis": "along c", "isotope": "191Ir", "quadrupole_coupling_size_MHz": 352, "highest_NQR_line_MHz": 176}, "O1": {"Vzz_1e21_V_per_m2": -2.3, "asymmetry": 0.0, "isotope": "17O", "quadrupole_coupling_size_MHz": 1.42, "highest_NQR_line_MHz": 0.426}, "O2": {"Vzz_1e21_V_per_m2": 5.4, "asymmetry": 0.44, "isotope": "17O", "quadrupole_coupling_size_MHz": 3.34, "highest_NQR_line_MHz": 0.968}}}, "ground_state": {"method": "r²SCAN", "program": "dft", "energy_above_hull_meV_per_atom": 8, "magnetic_order": "ferromagnetic", "kind_of_order_is_decided_in_this_method": false}, "notes_on_the_results": {"notes": ["By Löwdin's projections in the DFT code, Ir's d orbitals hold 6.88 electrons, and dxy + dx²−y² − (dxz + dyz)/2 − dz² is +0.08, with z along the axis of Vzz. These counts move charge from anions to cations, so they compare only between sites with like neighbours, and to about 0.03 electron. A positive imbalance makes Vzz more positive, but uneven p orbitals, which aren't counted, often outweigh it.", "The gradient at Ir is less sure than the known error says.", "At Na, Tl, O1 and O2, a coarser mesh of k-points may change the gradient by up to a quarter, or by 0.04 × 10²¹ V/m² where it is small.", "The remaining notes are on the crystal's structure and ground state.", "The magnetic order is undecided, since the lowest states are too close to rank with confidence.", "The Ir ions lie on a symmetry axis and, by a rough count from the net moment, may have their d level partly filled. Uniform strains that split it led to no clearly lower state, but no run started from a Jahn–Teller distortion that alternates from ion to ion. So r²SCAN could have missed a gap that needs such a distortion, or an order of the orbitals or charges."]}, "run_times": {"this_property": ["r²SCAN single point with electric field gradients (15 atoms, 1,024 k-points, spin-polarised): 76 s on 16 vCPUs (Intel Xeon).", "r²SCAN single point with electric field gradients on a coarser k-mesh as a check (15 atoms, 432 k-points, spin-polarised): 60 s on 4 vCPUs (Intel Xeon).", "r²SCAN single point (15 atoms, 8×8×8 k-mesh, spin-polarised): 46 s on 16 vCPUs (Intel Xeon).", "Together these used 37 vCPU-minutes."]}}